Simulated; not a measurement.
{"formula": "K2WF6", "space_group": "C2/m", "property": "band gap", "method": {"name": "HSE06, without phonons or spin–orbit coupling", "program": "dft", "known_error": "In our one test on a magnet of a 4d or 5d metal HSE06's gap was about 2 eV wider than the measured one, and in 44 magnetic insulators of 3d metals it missed by 0.7 eV on average."}, "notes": ["Those differ slightly, which adds to the error of any difference between the runs, and can by itself fail a check.", "Whether the gap is direct is judged in the zone of the magnetic cell, which is twice as large as the crystal's primitive cell and folds its bands.", "Spin–orbit coupling, which is left out, may change this gap.", "An atomic sphere holds only a third to three quarters of a 4d or 5d ion's spin.", "The remaining notes are on the crystal's structure and ground state.", "The gap in r²SCAN+U may be too narrow, but a U on Mo or W can also open a gap in a crystal that is really a metal.", "The magnetic orders were compared without spin–orbit coupling, which is strong on W, and can change which is lowest.", "r²SCAN+U can choose the wrong magnetic order, or give one to a crystal that really has none.", "With a U, an order of the d orbitals can distort a crystal far more than it really does."], "caution": "The crystal's structure or ground state is in some doubt; see the notes after the results.", "structure": {"cell": {"a": 10.53, "b": 5.781, "c": 4.458, "beta": 90.06}, "sites": [["K", "4i", 0.3279, 0, 0.7083], ["W", "2a", 0, 0, 0], ["F", "4i", 0.1682, 0, 0.2206], ["F", "8j", 0.0814, 0.2451, 0.7664]], "relaxed_in": "r²SCAN+U (U = 3 eV on W)", "starting_structure": "a calculated one, made by putting other elements into a structure from the Materials Project or the Crystallography Open Database and relaxing it with the learned potential PET-OMat"}, "values": {"band_gap_eV": 2.15, "gap_type": "indirect, but nearly direct", "least_direct_gap_eV": 2.16, "band_gap_with_spin_orbit_eV": null, "sizes_of_the_largest_moments_within_atomic_spheres_μB": {"W": 0.91}}, "ground_state": {"method": "r²SCAN+U", "program": "dft", "energy_above_hull_meV_per_atom": 0, "band_gap_eV": 2.37, "band_gap_with_spin_orbit_eV": 2.37, "magnetic_order": "antiferromagnetic"}, "notes_on_the_results": {"notes": ["HSE06 with spin–orbit coupling isn't set up here for magnets. The change that the coupling makes in r²SCAN+U would leave a gap of 2.16 eV, but what it does to this partly filled shell there needn't hold in HSE06.", "The remaining notes are on the crystal's structure and ground state.", "The crystal's relaxation began in space group P-3m1 with 9 atoms in the primitive cell, and didn't keep that symmetry.", "The lowest calculated mixture of competing phases rests on the fitted energy of W, with which that metal's compounds are usually off by 0.1 eV for each of its atoms, and seldom by over 0.3. Alloys and other metal-rich compounds of W are left out in r²SCAN+U, and one of them might lower the mixture."]}, "run_times": {"this_property": ["HSE06 single point with band energies (18 atoms, 30 k-points, bands at 4 k-points, spin-polarised): 45 s on 16 vCPUs (AMD EPYC).", "PBEsol+U single point, 2 runs (18 atoms, 16 k-points, spin-polarised): 5 to 11 s each on 4 vCPUs (Intel Xeon).", "PBEsol+U search for the lowest filling of the orbitals (18 atoms, 16 k-points, spin-polarised, light settings): 27 s on 4 vCPUs (AMD EPYC 9R45).", "HSE06 single point with band energies (18 atoms, 30 k-points, bands at 4 k-points, spin-polarised): 3.7 min on 16 vCPUs (AMD EPYC).", "Together these used 74 vCPU-minutes."]}}